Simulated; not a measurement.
{"conductor": "Al (fcc)", "boundary": "Σ13 (320)[001] symmetric tilt boundary", "disorientation_deg": 22.6, "series": ["The resistance of grain boundaries in Al (fcc): symmetric tilt about [001]", "The resistance of the Σ13 (320)[001] symmetric tilt boundary in cubic conductors"], "method": "Landauer transmission at zero bias between two semi-infinite perfect crystals, from plane-wave PAW DFT in our DFT code, in r²SCAN, PBEsol and LAK (the meta-GGA of Lebeda, Aschebrock and Kümmel), all on one structure. The junction's potential comes from a slab of 90 atoms, with about 15 Å or more of each crystal, k-points that span 38 Å or more, a Gaussian smearing of 0.1 eV and no search for lower electronic states. Each crystal's potential comes from a bulk run of its own. The plane waves fade out smoothly around 300 eV in r²SCAN, 300 eV in PBEsol and 570 eV in LAK. The conductance per area, G, is averaged over the electrons' energies at 300 K, with the atoms at rest, and is summed over 705 inequivalent k-points in r²SCAN, which the program refined. With G₁ and G₂ the perfect crystals' ballistic conductances, the specific resistance is 1/G − (1/G₁ + 1/G₂)/2, a formula that takes the arriving electrons' directions to be randomised. 1 fΩ m² is 10⁻¹⁵ Ω m². In r²SCAN, PBEsol and LAK we left out the program's second self-consistent run, at 300 K and on refined k-points.", "structure_found_by": "The clean boundary is flat, ordered and at 0 K. 1,039 trials on interatomic potentials, ranked by the learned potential PET-MAD, proposed its forms. r²SCAN relaxed the best in a periodic bicrystal, whose boundaries are about 14 Å apart, and this is the lowest that ended soundly, or the simplest that ties with it. It was then set between two perfect crystals at r²SCAN's lattice, which were held at the offset of that bicrystal's grains, and r²SCAN relaxed the 20 Å between them again, in a slab with about 7 Å or more of each.", "tests": "On 15 ordered grain boundaries in 11 conductors, 25 Å of each crystal in the slab changed the resistance by at most 0.5%. Relaxing a region about 10 Å thicker around each of those boundaries changed its resistance by at most 2%. As a second code, SIESTA with TBtrans repeated 200 of our smaller ordered boundaries in PBEsol, on the same structures and by the same formula. Of those, 95 had a guest, and 183 were drawn at random. It gave no result on 2 more. Our DFT code's whole resistance differed from SIESTA's by a median 1.3%, and by at most 20%.", "lab_check": "This method missed its lab check. As a share of what measured polycrystals show for each boundary crossed, which is itself uncertain by up to twofold, the median resistance of clean coincidence boundaries was about 90% in Al, 20% in Cu and 20% in Ni. Against less certain measurements it was about 50% in Au and 80% in Mo. Aluminium's coherent twin resisted 9 times as much as in its one measurement, in each of two programs. Earlier studies by this method missed too, as real boundaries in bulk metals resisted more than the calculated ones.", "results": {"r²SCAN": {"specific_resistance_fOhm_m2": 0.412, "conductance_per_fOhm_m2": 0.8825, "perfect_crystal's_ballistic_conductance_per_fOhm_m2": 1.39, "percent_of_channels_reflected": 36.4, "program's_estimate_of_the_k_sum's_error_in_the_conductance_percent": 0.7}, "PBEsol": {"specific_resistance_fOhm_m2": 0.36, "conductance_per_fOhm_m2": 0.9609, "perfect_crystal's_ballistic_conductance_per_fOhm_m2": 1.47, "percent_of_channels_reflected": 34.6, "program's_estimate_of_the_k_sum's_error_in_the_conductance_percent": 0.7}, "LAK": {"specific_resistance_fOhm_m2": 0.423, "conductance_per_fOhm_m2": 0.863, "perfect_crystal's_ballistic_conductance_per_fOhm_m2": 1.36, "percent_of_channels_reflected": 36.5, "program's_estimate_of_the_k_sum's_error_in_the_conductance_percent": 0.7}}, "range_across_methods_as_percent_of_their_mean": 15.8, "resistivity_that_one_such_boundary_across_a_line_every_10_nm_would_add_uOhm_cm": {"r²SCAN": 4.12, "PBEsol": 3.6, "LAK": 4.23}, "copper_calculated_likewise": {"boundary": "Σ13 (320)[001] symmetric tilt boundary", "specific_resistance_fOhm_m2": {"r²SCAN": 0.118, "PBEsol": 0.116, "LAK": 0.121}, "this_boundary's_over_that": {"r²SCAN": 3.5, "PBEsol": 3.1, "LAK": 3.5}}, "the_boundary": {"about": "In r²SCAN, for the clean boundary in the periodic bicrystal. A bond joins atoms within 3.41 Å. An atom is disturbed if its neighbours lie, as a root mean square, over a tenth of the shortest bond from their places in either grain.", "lattice_constants_A": [3.995, 3.995, 3.995], "energy_J_m2": 0.577, "excess_volume_A3_per_A2": 0.45, "repeat's_area_A2": 28.8, "the_boundary's_plane_is": "a mirror", "disturbed_atoms_per_nm2": 27.8, "net_bonds_missing_per_nm2": 10.4, "shortest_distances_A": {"bicrystal": {"Al–Al": 2.54}, "bulk": {"Al–Al": 2.82}}}, "its_electrons": {"method": "r²SCAN", "percent_reflected_at_0.15_eV_below_the_Fermi_level_at_it_and_0.15_eV_above": [35, 37, 36]}, "structure": {"repeat_in_the_plane_A": [[3.9947, 0.0, 0.0], [1.9973, 7.2015, 0.0]], "lower_crystal": {"fills_the_heights_below_A": 4.101, "vectors_A": [[-3.9947, 0.0, 0.0], [-1.9973, -7.2015, 0.0], [0.0, 2.7698, 0.554]], "atoms_A": [["Al", 2.996, 3.601, 7.148]]}, "atoms_between_A": [["Al", 2.996, 4.146, 4.391], ["Al", 2.996, 6.916, 4.937], ["Al", 0.999, 2.479, 5.507], ["Al", 4.993, 5.246, 6.058], ["Al", 2.996, 0.818, 6.615], ["Al", 2.996, 3.58, 7.174], ["Al", 2.996, 6.363, 7.705], ["Al", 0.999, 1.914, 8.301], ["Al", 4.993, 4.693, 8.813], ["Al", 2.996, 0.27, 9.41], ["Al", 2.996, 3.017, 9.956], ["Al", 2.996, 5.821, 10.428], ["Al", 0.999, 1.37, 11.133], ["Al", 4.993, 4.114, 11.562], ["Al", 4.993, 6.965, 12.24], ["Al", 2.996, 2.405, 12.857], ["Al", 2.996, 5.279, 13.029], ["Al", 4.993, 3.712, 14.295], ["Al", 0.999, 0.719, 14.295], ["Al", 2.996, 5.279, 15.562], ["Al", 2.996, 2.405, 15.734], ["Al", 4.993, 6.965, 16.351], ["Al", 4.993, 4.114, 17.029], ["Al", 0.999, 1.37, 17.458], ["Al", 2.996, 5.821, 18.163], ["Al", 2.996, 3.017, 18.635], ["Al", 2.996, 0.27, 19.18], ["Al", 4.993, 4.693, 19.778], ["Al", 0.999, 1.914, 20.29], ["Al", 2.996, 6.363, 20.886], ["Al", 2.996, 3.58, 21.416], ["Al", 2.996, 0.818, 21.976], ["Al", 4.993, 5.246, 22.533], ["Al", 0.999, 2.479, 23.084], ["Al", 2.996, 6.916, 23.653], ["Al", 2.996, 4.146, 24.199]], "upper_crystal": {"fills_the_heights_above_A": 24.49, "vectors_A": [[3.9947, 0.0, 0.0], [1.9973, 7.2015, 0.0], [0.0, -2.7698, 0.554]], "atoms_A": [["Al", 2.996, 3.601, 21.443]]}}, "run_times": ["r²SCAN relaxation between two leads, in our DFT code (62 atoms): 15 s on 32 vCPUs (Intel Xeon).", "r²SCAN transmission in our DFT code (90 atoms): 30 s on one H100.", "PBEsol transmission in our DFT code (90 atoms): 42 s on one H100.", "LAK transmission in our DFT code (90 atoms): 40 s on one H100."]}